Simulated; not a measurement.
{"formula": "Dy2O2S", "space_group": "P-3m1", "property": "Seebeck coefficient against doping and temperature", "of": {"carriers": "holes"}, "method": {"name": "Boltzmann equation at a constant relaxation time, on r²SCAN's bands with spin–orbit coupling", "program": "VASP 6.6.1 and BoltzTraP2 26.3.1", "known_error": "In our only tests with gaps over 1 eV in r²SCAN, on three oxides and TiCoSb, whose gaps reach 2.2 eV, it fell short of all 14 measured coefficients, typically by a third."}, "notes": ["The bands are VASP's, with its own PAW files, since our DFT code can't give spin–orbit coupling with the PAW files that we made to hold 4f in the core. So their gap without the coupling can differ from the ground state's.", "BoltzTraP2 interpolated the bands from 129 k-points that symmetry leaves distinct, and misses further points near the edges by about 1 meV.", "Each mass is that of one parabolic band with as many holes and the same conductivity or Seebeck coefficient.", "The values without an axis are for grains of all orientations side by side.", "While one sign of carrier conducts, the coefficient depends on how the relaxation time changes with energy, and not on its length. The second set of values has scattering in proportion to the density of states, which in doped crystals missed measurements by more, nearly always falling short, and sometimes had the wrong sign.", "Doping only moves the Fermi level in the static crystal's bands, which is crude at 10²¹ per cm³. Phonon drag and polarons are left out, and whether the crystal can be so doped or so heated isn't calculated.", "The remaining notes are on the crystal's structure and ground state.", "Dy is calculated as trivalent, with its 4f electrons held in the core, so their moment and levels are left out. Its PAW file is pslibrary's, regenerated with an added f projector that was set by agreement with VASP.", "The gap in r²SCAN is usually too narrow, but the 4f levels that are left out, above all Pr's and Tb's, can really lie inside a wide gap, and make the real one narrower still."], "caution": "The crystal's structure or ground state is in some doubt; see the notes after the results.", "values": {"net_doping_per_cm3": [1e+18, 1e+19, 1e+20, 1e+21], "seebeck_coefficient_microvolt_per_K": {"300 K": [562, 366, 190, 66], "600 K": [674, 476, 284, 113], "900 K": [727, 529, 333, 148]}, "seebeck_coefficient_with_scattering_by_density_of_states_microvolt_per_K": {"300 K": [480, 286, 120, 44], "600 K": [598, 400, 214, 79], "900 K": [663, 465, 272, 107]}, "seebeck_coefficient_by_axis_microvolt_per_K": {"a": {"300 K": [564, 368, 191, 67], "600 K": [676, 478, 285, 114], "900 K": [728, 530, 333, 148]}, "c": {"300 K": [541, 345, 167, 49], "600 K": [646, 448, 256, 103], "900 K": [715, 517, 323, 160]}}, "conductivity_over_relaxation_time_1e18_per_ohm_m_s": {"300 K": [0.024, 0.23, 2.3, 21], "600 K": [0.022, 0.22, 2.2, 20], "900 K": [0.021, 0.21, 2.0, 19]}, "conductivity_over_relaxation_time_by_axis_1e18_per_ohm_m_s": {"a": {"300 K": [0.033, 0.33, 3.2, 31], "600 K": [0.031, 0.31, 3.1, 29], "900 K": [0.029, 0.29, 2.9, 27]}, "c": {"300 K": [0.0048, 0.048, 0.43, 2.7], "600 K": [0.0036, 0.036, 0.34, 2.6], "900 K": [0.0031, 0.031, 0.3, 2.6]}}, "fermi_level_below_the_valence_band_top_eV": {"300 K": [-0.1, -0.04, 0.04, 0.18], "600 K": [-0.26, -0.14, -0.02, 0.16], "900 K": [-0.45, -0.27, -0.09, 0.14]}, "conductivity_mass_in_electron_masses": {"300 K": [1.2, 1.2, 1.2, 1.3], "600 K": [1.3, 1.3, 1.3, 1.4], "900 K": [1.4, 1.4, 1.4, 1.5]}, "seebeck_mass_in_electron_masses": {"300 K": [1.7, 1.7, 1.9, 2.3], "600 K": [2.0, 2.0, 2.1, 2.1], "900 K": [2.0, 2.0, 2.0, 2.0]}, "highest_power_factor_over_relaxation_time_1e10_W_per_m_K2_s": {"300 K": 11, "600 K": 28, "900 K": 42}, "doping_at_that_power_factor_per_cm3": {"300 K": 5e+20, "600 K": 6e+20, "900 K": 8e+20}, "seebeck_coefficient_at_that_power_factor_microvolt_per_K": {"300 K": 99, "600 K": 147, "900 K": 163}, "with_a_coefficient_of_at_least_100_microvolt_per_K": {"highest_power_factor_over_relaxation_time_1e10_W_per_m_K2_s": {"300 K": 11}, "doping_at_that_power_factor_per_cm3": {"300 K": 5e+20}, "seebeck_coefficient_at_that_power_factor_microvolt_per_K": {"300 K": 101}}, "gap_of_these_bands_eV": 3.32}, "structure": {"cell": {"a": 3.786, "c": 6.583}, "sites": [["Dy", "2d", "1/3", "2/3", 0.283], ["O", "2d", "1/3", "2/3", 0.6289], ["S", "1a", 0, 0, 0]], "relaxed_in": "r²SCAN", "starting_structure": "a calculated one from the Materials Project"}, "ground_state": {"method": "r²SCAN", "program": "our DFT code", "energy_above_hull_meV_per_atom": 0, "magnetic_order_without_4f_moments": "none"}, "notes_on_the_results": {"notes": ["The bands have a gap of 3.32 eV, against a gap of 3.39 eV without spin–orbit coupling. The 4f electrons of Dy are held in the core. That leaves out their moments, which would scatter the carriers, and their levels, which may lie in the gap and trap them.", "Within 0.3 eV of their top, the valence bands have maxima at A (one valley) and at A (one valley, 0.11 eV lower). Valleys with a barrier of under 15 meV between them count as one.", "The highest power factor is sought among the dopings of 10¹⁷ to 10²¹ per cm³ that give the coefficient the carriers' own sign, and leave the Fermi level within 0.5 eV of the gap. At 300 K its coefficient is under 100 μV/K in size, so the carriers' own conduction of heat would leave a poor thermoelectric.", "The remaining notes are on the crystal's structure and ground state.", "Learned potentials relaxed some other structures of this formula and put them higher, and DFT didn't calculate them, so one may still be lower."]}, "run_times": {"this_property": ["VASP, r²SCAN single point, 2 runs (5 atoms): 30 s (75 k-points, light settings) and 37 s (288 k-points) on 4 vCPUs (AMD EPYC).", "VASP, r²SCAN single point with band energies (5 atoms, 144 k-points, bands at 164 k-points): 2.8 min on 4 vCPUs (AMD EPYC).", "VASP, r²SCAN+SOC single point with band energies, 2 runs (5 atoms, 144 k-points): 9.4 min (bands at 69 k-points) and 11 min (bands at 96 k-points) on 4 vCPUs (AMD EPYC).", "BoltzTraP2, band interpolation and Boltzmann transport (5 atoms, 4 bands, 129 irreducible k-points): 4 s on 4 vCPUs (AMD EPYC).", "BoltzTraP2, band interpolation and search for valleys (5 atoms, 4 bands, 129 irreducible k-points): 2 s on 4 vCPUs (AMD EPYC).", "Together these used 97 vCPU-minutes."]}}